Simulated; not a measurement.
{"property": "binding energies and charge levels of a defect pair", "host": "orthorhombic Si₂N₂O", "formula": "Si2N2O", "space_group": "Cmc2_1", "defect": "C on a site of N next to an interstitial H", "symbol": "C_N–H_i", "method": "The defects' values and the gaps are calculated by DFT, and not measured. The main ones are the hybrid HSE06's, with PBE0's and r²SCAN's beside them where those were obtained. The program is the DFT code, a plane-wave PAW code, at 420 eV, with one mean-value k-point in each supercell. In every functional the cell is held at r²SCAN's lattice, and the host's sites and the distances between them are r²SCAN's. At each charge r²SCAN relaxed many starts in the small cell (sites, bonds made or broken, spins and random moves), and the best of those in the main cell. HSE06 then relaxed the best few at the charges that might be stable, with further starts where a carrier might settle on one atom. PBE0, whose gap is wider, relaxed HSE06's lowest states again. Charged cells have Kumagai and Oba's correction (Phys. Rev. B 89, 195205), by our own code, with the static permittivity. Band edges are the perfect crystal's in the same functional, a hybrid's from a coarse mesh plus r²SCAN's change to a fine one, and they aren't shifted to the measured gap. As a check of the size, r²SCAN's lowest structures were relaxed again in the large cell. There is no spin–orbit coupling, dispersion term or vibrational energy. Each run's spin is collinear and fixed. Open shells with no net spin were tried only on dangling bonds in a covalent crystal, or where some moments had turned over by themselves. Holes on separate anions were mostly tried only with parallel spins, so their net spin is undecided.", "known_error": "Against 60 measured levels of pairs, most of them in Si and none a deep one in an oxide, this method's HSE06 missed by 0.09 eV on average and by at most 0.42, so close levels or spins may be in the wrong order, and 14 of the 60 came out metastable or at or beyond a band's edge. Against 18 measured binding energies HSE06 missed by 0.21 eV on average and by at most 0.74, nearly always binding too strongly. Other functionals' values weren't checked against measurements. Levels in wide-gap oxides and nitrides are probably less sure, since they move with the share of exact exchange. The large cell moved about 95% of r²SCAN's levels and bindings by 0.09 eV or less, though it tends to move a layered host's further. Searching 61 defects again, with three times the random moves, found a lower state in HSE06 for 5 of them, by 0.2 to 0.5 eV, and at 7 of 183 stable charges.", "definitions": "The two parts are nearest neighbours of their kinds of site, and an interstitial lies beside its partner or on an atom beside it. A binding energy is the separate parts' energy less the pair's, so it's positive where they attract. At a fixed charge the parts share it in the cheapest way that their counted states allow, which may leave a hole (h⁺) or an electron (e⁻) to the crystal. At a given Fermi level each has its own stable charge, and electrons come and go at that level. A neutral defect is the lowest of its neutral state and its charged ones with their carriers given to the crystal, at the band's edge or self-trapped. Each charge has the lowest sites, shape and spin that were found for it, so a level may join states on unlike sites. Levels are thermodynamic. Stable charges, structures and unlabelled values are HSE06's. A level at or just beyond an edge is of a localised state, and may lie inside the real gap, above all where HSE06's is too narrow. Another functional's values are for the same charges, from its own valence band, and may lie outside its own gap. They're left out where no such state was obtained in it, or its lowest isn't counted. A state isn't counted if a carrier has over 30% of its weight spread on the far half of the atoms, so shallow, hydrogen-like levels are missing, and such a donor or acceptor shows as charged across the gap. Nor is one in which the host breaks down at an extreme charge, by joining its anions with more holes than the parts bring or by further atoms leaving their sites, though most that have a milder charge's shape do count, as do most pairs with v_O at +2. Such states weren't searched in full. A state's energy is its cell's less the perfect cell's, with its electrons exchanged at the valence band's top and no reservoir for its atoms. Its nearest atoms are in Å from its middle. An atom's moment is the spin in its share of the cell, which can be a neighbour's dangling bond's. A small v is a vacancy.", "notes_with_values_in_HSE06_unless_they_name_another_method": ["Some of these results are doubtful; see the notes after them."], "band_gap_eV": {"HSE06": 6.61, "PBE0": 7.36, "r2SCAN": 5.61}, "binding_energies": {"at_fixed_charge": [{"reaction": "C_N(-1) + H_i(+1) → C_N–H_i(0)", "binding_eV": {"HSE06": 2.8, "PBE0": 2.8, "r2SCAN": 2.79, "r2SCAN_in_the_large_cell": 2.8}}, {"reaction": "C_N(-1) + H_i(-1) → C_N–H_i(-2)", "binding_eV": {"HSE06": -0.61, "PBE0": -0.61, "r2SCAN": -0.61, "r2SCAN_in_the_large_cell": -0.61}}], "by_fermi_level_in_HSE06": [{"fermi_level": "the valence band's top", "reaction": "C_N(+1) + H_i(+1) + 2 e⁻ → C_N–H_i(0)", "binding_eV": {"HSE06": -0.01}}, {"fermi_level": "mid-gap", "reaction": "C_N(-1) + H_i(+1) → C_N–H_i(0)", "binding_eV": {"HSE06": 2.8}}, {"fermi_level": "the conduction band's bottom", "reaction": "C_N(-1) + H_i(-1) → C_N–H_i(-2)", "binding_eV": {"HSE06": -0.61}}], "between_neutral_defects_in_HSE06": {"binding_eV": {"HSE06": 4.53}, "with_their_carriers_in_the_crystal": []}}, "stable_charges_in_HSE06": [0, -2], "charge_transition_levels": [{"transition": "(0/-2)", "above_valence_band_eV": {"HSE06": 5.53, "PBE0": 5.92, "r2SCAN": 4.8, "r2SCAN_in_the_large_cell": 4.81}, "below_conduction_band_in_HSE06_eV": 1.08}], "levels_of_metastable_charges_between": [{"transition": "(-1/-2)", "above_valence_band_eV": {"HSE06": 4.05, "r2SCAN": 3.38}, "below_conduction_band_in_HSE06_eV": 2.56}], "parts_alone": {"C_N": {"stable_charges_in_HSE06": [1, 0, -1], "charge_transition_levels": [{"transition": "(+1/0)", "above_valence_band_eV": {"HSE06": 0.13, "PBE0": 0.49, "r2SCAN": -0.35, "r2SCAN_in_the_large_cell": -0.35}, "below_conduction_band_in_HSE06_eV": 6.48}, {"transition": "(0/-1)", "above_valence_band_eV": {"HSE06": 2.68, "PBE0": 3.08, "r2SCAN": 2.07, "r2SCAN_in_the_large_cell": 2.07}, "below_conduction_band_in_HSE06_eV": 3.92}]}, "H_i": {"stable_charges_in_HSE06": [1, -1], "charge_transition_levels": [{"transition": "(+1/-1)", "above_valence_band_eV": {"HSE06": 3.82, "PBE0": 4.21, "r2SCAN": 3.11, "r2SCAN_in_the_large_cell": 3.1}, "below_conduction_band_in_HSE06_eV": 2.78}], "levels_of_metastable_charges_between": [{"transition": "(+1/0)", "above_valence_band_eV": {"HSE06": 4.41, "r2SCAN": 3.59}, "below_conduction_band_in_HSE06_eV": 2.19}, {"transition": "(0/-1)", "above_valence_band_eV": {"HSE06": 3.23, "r2SCAN": 2.62}, "below_conduction_band_in_HSE06_eV": 3.38}]}}, "states": [{"method": "HSE06", "charge": 2, "stable_for_fermi_levels_eV": null, "net_spin_μB": 0, "structure": "One H lies between the sites, with 1 C at 1.09 Å, 1 N at 2.24 Å, 2 Si at 2.44 to 2.52 Å and 2 O at 2.60 to 2.68 Å. One C lies between the sites, with 1 H at 1.09 Å, 1 N at 1.65 Å and 2 Si at 1.78 to 1.87 Å. A 3-fold site of N is empty, 1.71 Å from the H and 1.05 Å from the C. Those two atoms are 1.09 Å apart. Of the host's other atoms, these have drawn together: Si–Si from 3.04 to 2.55 Å and Si–N from 3.23 to 2.03 Å.", "energy_eV": {"HSE06": 119.501}, "of_which_Kumagai_Oba_correction_eV": 1.026}, {"method": "HSE06", "charge": 1, "stable_for_fermi_levels_eV": null, "net_spin_μB": 1, "structure": "One H lies between the sites, with 1 C at 1.10 Å, 3 Si at 2.31 to 2.34 Å, 3 O at 2.59 to 2.67 Å and 1 N at 2.75 Å. One C lies 0.30 Å from a 3-fold site of N, with 1 H at 1.10 Å and 3 Si at 1.82 to 1.87 Å. Those two atoms are 1.10 Å apart. Its largest moments, in μB, are 0.64 on N.", "energy_eV": {"HSE06": 119.077}, "of_which_Kumagai_Oba_correction_eV": 0.259}, {"method": "HSE06", "charge": 0, "stable_for_fermi_levels_eV": [0.0, 5.53], "net_spin_μB": 0, "structure": "One H lies between the sites, with 1 C at 1.10 Å, 3 Si at 2.28 to 2.32 Å and 3 O at 2.58 to 2.70 Å. One C lies on a 3-fold site of N, with 1 H at 1.10 Å and 3 Si at 1.82 to 1.83 Å. Those two atoms are 1.10 Å apart.", "energy_eV": {"HSE06": 118.853}, "of_which_Kumagai_Oba_correction_eV": 0, "nearest_atoms": ["H 0.47 -0.24 -0.16", "C -0.47 0.24 0.16", "Si -0.30 0.18 1.97", "Si -1.66 -0.94 -0.56", "Si -0.29 1.91 -0.57"], "next_state_found": {"method": "HSE06", "higher_by_eV": {"HSE06": 2.18}, "net_spin_μB": 0, "structure": "One H lies between the sites, with 1 N at 1.03 Å. One C lies on a 3-fold site of N, with 3 Si at 1.73 to 1.75 Å. Those two atoms are 2.61 Å apart."}}, {"method": "HSE06", "charge": -1, "stable_for_fermi_levels_eV": null, "net_spin_μB": 1, "structure": "One H lies between the sites, with 1 C at 1.76 Å and 1 Si at 1.80 Å. One C lies on a 3-fold site of N, with 1 H at 1.76 Å and 3 Si at 1.77 to 1.78 Å. Those two atoms are 1.76 Å apart. Its largest moments, in μB, are 0.36 on H and 0.35 on C.", "energy_eV": {"HSE06": 125.856}, "of_which_Kumagai_Oba_correction_eV": 0.244}, {"method": "HSE06", "charge": -2, "stable_for_fermi_levels_eV": [5.53, 6.61], "net_spin_μB": 0, "structure": "One H lies between the sites, with 1 Si at 1.51 Å. One C lies on a 3-fold site of N, with 3 Si at 1.74 to 1.75 Å. Those two atoms are 2.56 Å apart.", "energy_eV": {"HSE06": 129.905}, "of_which_Kumagai_Oba_correction_eV": 1.0, "nearest_atoms": ["H -1.03 0.56 0.52", "C 1.03 -0.56 -0.52", "Si -0.36 1.78 1.09", "Si -0.08 -1.71 -1.21", "Si 1.21 -0.64 1.22", "Si 1.21 1.04 -1.22", "O -1.82 2.16 1.81", "N 0.24 2.29 -0.50", "N 0.82 0.85 2.02"], "next_state_found": {"method": "HSE06", "higher_by_eV": {"HSE06": 0.42}, "net_spin_μB": 0, "structure": "One H lies between the sites, with 1 Si at 1.56 Å. One C lies on a 3-fold site of N, with 3 Si at 1.71 to 1.75 Å. Those two atoms are 2.37 Å apart."}}, {"method": "HSE06", "charge": -3, "stable_for_fermi_levels_eV": null, "net_spin_μB": 1, "structure": "One C lies on a 3-fold site of N, with 3 Si at 1.74 to 1.75 Å. One H lies between the sites, with 1 Si at 1.51 Å. Those two atoms are 2.56 Å apart. Its largest moments, in μB, are 0.27 on Si and 0.24 on Si.", "energy_eV": {"HSE06": 137.763}, "of_which_Kumagai_Oba_correction_eV": 2.165}], "search": {"charges_tried": [-4, -3, -2, -1, 0, 1, 2], "r2SCAN_relaxations_in_the_small_cell": 433, "r2SCAN_relaxations_in_the_main_cell": 45, "HSE06_relaxations": 24}, "host_crystal": {"lattice": "relaxed in r²SCAN", "primitive_cell_Å": ["0.0000 0.0000 4.8561", "4.4422 2.7507 0.0000", "-4.4422 2.7507 0.0000"], "atoms_Å": ["Si -2.8714 3.5795 4.8557", "Si 2.8714 1.9219 2.4276", "Si 2.8714 3.5795 4.8557", "Si -2.8714 1.9219 2.4276", "O 0.0000 1.1598 0.2482", "O 0.0000 4.3416 2.6763", "N -2.5025 3.4336 3.1812", "N 2.5025 2.0679 0.7531", "N 2.5025 3.4336 3.1812", "N -2.5025 2.0679 0.7531"], "static_permittivity_in_r2SCAN_xx_yy_zz": [5.3, 6.1, 6.4], "supercells": {"small": {"atoms": 80, "nearest_image_Å": 10.4}, "main": {"atoms": 160, "nearest_image_Å": 13.5, "matrix": [[-2, 2, 1], [-2, -2, -1], [0, -2, 1]], "k_point": [0.23, 0.27, -0.25]}, "large": {"atoms": 320, "nearest_image_Å": 17.2}}}, "notes_on_the_results": {"notes_with_values_in_HSE06_unless_they_name_another_method": ["C_N–H_i(-2) was, in r²SCAN, 0.20 eV lower with its parts further apart, which isn't counted.", "H_i(-3) has a state in which atoms of the host have left their sites to take the further electrons, which isn't counted. It would lie under the more positive charges for a Fermi level above 6.51 eV."]}, "run_times": ["search of many r²SCAN relaxations, four at a time, in the small cell, 10 runs (80 to 81 atoms): 567 to 1,468 s each on 16 vCPUs (AMD EPYC).", "r²SCAN relaxation, in the main cell, 46 runs: 28 to 225 s each on 8 vCPUs (AMD EPYC, Intel Xeon).", "HSE06 band edges, in the primitive cell (10 atoms): 25 s on 32 vCPUs (AMD EPYC).", "r²SCAN band edges, in the primitive cell, 2 runs (10 atoms): 5 to 22 s each on 32 vCPUs (AMD EPYC).", "HSE06 relaxation, in the main cell, 25 runs: 6 to 19 s each on one H100.", "r²SCAN relaxation, in the large cell, 3 runs: 4 to 6 s each on one H100.", "PBE0 relaxation, in the main cell, 3 runs: 5 to 6 s each on one H100.", "PBE0 band edges, in the primitive cell (10 atoms): 18 s on 32 vCPUs (AMD EPYC)."]}